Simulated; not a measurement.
{"formula": "K2UO4", "space_group": "I4/mmm", "property": "Seebeck coefficient against doping and temperature", "of": {"carriers": "holes"}, "method": {"name": "Boltzmann equation at a constant relaxation time, on r²SCAN's bands with spin–orbit coupling", "program": "The DFT code and BoltzTraP2 26.3.1", "known_error": "In our only tests with gaps over 1 eV in r²SCAN, on three oxides and TiCoSb, whose gaps reach 2.2 eV, it fell short of all 14 measured coefficients, typically by a third."}, "notes": ["BoltzTraP2 interpolated the bands from 81 k-points that symmetry leaves distinct, and misses further points near the edges by about 1 meV.", "Each mass is that of one parabolic band with as many holes and the same conductivity or Seebeck coefficient.", "While one sign of carrier conducts, the coefficient depends on how the relaxation time changes with energy, and not on its length. The second set of values has scattering in proportion to the density of states, which in doped crystals missed measurements by more, nearly always falling short, and sometimes had the wrong sign.", "Doping only moves the Fermi level in the static crystal's bands, which is crude at 10²¹ per cm³. Phonon drag and polarons are left out, and whether the crystal can be so doped or so heated isn't calculated.", "The remaining notes are on the crystal's structure and ground state.", "Where empty 5f levels set the gap, that in r²SCAN can be far narrower than a hybrid functional's, and we haven't tested it against measurement.", "With spin–orbit coupling a gap in r²SCAN is usually too narrow, so it needn't be nearer the real one than the gap without."], "caution": "Some of these results are doubtful; see the notes after them.", "values": {"net_doping_per_cm3": [1e+18, 1e+19, 1e+20, 1e+21], "seebeck_coefficient_microvolt_per_K": {"300 K": [644, 446, 251, 83], "600 K": [727, 529, 332, 150], "900 K": [776, 578, 381, 191]}, "seebeck_coefficient_with_scattering_by_density_of_states_microvolt_per_K": {"300 K": [603, 406, 219, 62], "600 K": [693, 495, 299, 120], "900 K": [742, 544, 347, 160]}, "seebeck_coefficient_by_axis_microvolt_per_K": {"a": {"300 K": [646, 448, 252, 83], "600 K": [728, 530, 333, 151], "900 K": [777, 579, 381, 191]}, "c": {"300 K": [547, 349, 151, -39], "600 K": [606, 408, 208, 7], "900 K": [655, 457, 259, 81]}}, "conductivity_over_relaxation_time_1e18_per_ohm_m_s": {"300 K": [0.011, 0.11, 1.1, 10], "600 K": [0.011, 0.11, 1.0, 10], "900 K": [0.01, 0.1, 1.0, 10]}, "conductivity_over_relaxation_time_by_axis_1e18_per_ohm_m_s": {"a": {"300 K": [0.017, 0.17, 1.6, 15], "600 K": [0.016, 0.16, 1.6, 15], "900 K": [0.015, 0.15, 1.5, 15]}, "c": {"300 K": [0.00053, 0.0052, 0.042, 0.08], "600 K": [0.00021, 0.0021, 0.018, 0.066], "900 K": [0.00011, 0.0011, 0.011, 0.054]}}, "undoped_seebeck_coefficient_microvolt_per_K": {"900 K": 707}, "undoped_seebeck_coefficient_with_scattering_by_density_of_states_microvolt_per_K": {"900 K": 854}, "undoped_seebeck_coefficient_by_axis_microvolt_per_K": {"a": {"900 K": 706}, "c": {"900 K": 933}}, "undoped_conductivity_over_relaxation_time_1e18_per_ohm_m_s": {"900 K": 0.00041}, "undoped_conductivity_over_relaxation_time_by_axis_1e18_per_ohm_m_s": {"a": {"900 K": 0.00061}, "c": {"900 K": 3.8e-06}}, "undoped_carriers_of_each_sign_per_cm3": {"900 K": 3.3e+16}, "fermi_level_below_the_valence_band_top_eV": {"300 K": [-0.13, -0.07, -0.01, 0.1], "600 K": [-0.31, -0.19, -0.07, 0.09], "900 K": [-0.52, -0.34, -0.15, 0.06]}, "conductivity_mass_in_electron_masses": {"300 K": [2.5, 2.5, 2.5, 2.8], "600 K": [2.7, 2.7, 2.7, 2.8], "900 K": [2.7, 2.7, 2.7, 2.8]}, "seebeck_mass_in_electron_masses": {"300 K": [3.2, 3.2, 3.2, 2.9], "600 K": [3.1, 3.1, 3.1, 3.1], "900 K": [3.0, 3.0, 3.0, 3.0]}, "highest_power_factor_over_relaxation_time_1e10_W_per_m_K2_s": {"300 K": 8.5, "600 K": 23, "900 K": 37}, "doping_at_that_power_factor_per_cm3": {"300 K": 3e+20, "600 K": 1e+21, "900 K": 1e+21}, "seebeck_coefficient_at_that_power_factor_microvolt_per_K": {"300 K": 161, "600 K": 150, "900 K": 191}, "gap_of_these_bands_eV": 1.67}, "structure": {"cell": {"a": 4.34, "c": 13.2}, "sites": [["K", "4e", 0, 0, 0.3491], ["U", "2a", 0, 0, 0], ["O", "4c", 0, 0.5, 0], ["O", "4e", 0, 0, 0.146]], "relaxed_in": "r²SCAN", "starting_structure": "a measured one from the Crystallography Open Database"}, "ground_state": {"method": "r²SCAN", "program": "dft", "energy_above_hull_meV_per_atom": 0, "magnetic_order": "none"}, "notes_on_the_results": {"notes": ["The bands have a gap of 1.67 eV, against a gap of 2.24 eV without spin–orbit coupling. r²SCAN puts empty f bands too low and filled ones too high, so these results would be unreliable if the narrow f bands of U lay near a band edge, which this calculation doesn't tell.", "Within 0.3 eV of their top, the valence bands have maxima at the zone-boundary point k = (0, 0, 1) (one valley) and at the zone-boundary point k = (0, 0, 1) (one valley, 0.16 eV lower). Here k is in the reciprocal axes of the conventional cell. Valleys with a barrier of under 15 meV between them count as one.", "The undoped values hang on the gap, and the coefficient above all on the assumption that electrons and holes have the same relaxation time. At 900 K they hold only for a perfect crystal, since a real one's defects can outnumber so few carriers. At 900 K the coefficient can be tens of μV/K off, since the sums count no state over 18 kT from the Fermi level. At 300 and 600 K the gap is too wide for the sums to give them.", "The values without an axis are for grains of all orientations side by side. It can conduct under 5% as well along c as it does at best, so the coefficient there is of little use.", "The highest power factor is sought among the dopings of 10¹⁷ to 10²¹ per cm³ that give the coefficient the carriers' own sign, and leave the Fermi level within 0.5 eV of the gap. At 600 and 900 K it is still rising at one of those limits."]}, "run_times": {"this_property": ["r²SCAN+SOC single point with band energies, 2 runs (7 atoms, 72 k-points): 8 s (bands at 38 k-points) and 14 s (bands at 83 k-points) on 16 vCPUs (Intel Xeon).", "BoltzTraP2, band interpolation and Boltzmann transport (7 atoms, 7 bands, 81 irreducible k-points): 5 s on 4 vCPUs (AMD EPYC).", "BoltzTraP2, band interpolation and search for valleys (7 atoms, 7 bands, 81 irreducible k-points): 3 s on 4 vCPUs (AMD EPYC).", "Together these used 6.4 vCPU-minutes."]}}